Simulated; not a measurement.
{"material": "Cu₃Sn with Zn on 15 of 30 Cu sites and In on 3 of 10 Sn sites", "family": "alloyed compounds of solder joints and wire bonds", "design": {"compound": "Cu3Sn", "pad_additive": "Zn", "pad_percent": 50, "solder_additive": "In", "solder_percent": 30}, "formula": "Cu15Zn15Sn7In3", "started_from": "a measured structure of the plain compound (Müller and Lidin, Acta Crystallographica B, 2014; Crystallography Open Database 2310774)", "space_group_of_that_start": "Cmcm", "method": "r²SCAN, at 0 K, with the cell and atoms relaxed and without spin–orbit coupling", "check_against_measurements": {"summary": "For plain compounds the change of volume passed its check against diffraction, where differences between two missed by 1.6 percentage points (root mean square, 106 crystals), or 2.1 for those of Fe and Co (19). So did an additive's effect on it in alloys without Fe or Co, missing by 0.8 in 10 series. The heat was compared with calorimetry on 52 crystals, and on 11 additions, whose effects it missed by 3.7 kJ for each mole of atoms, against a bar of 2.5, and the energy above rivals is unchecked.", "properties": {"change of volume": {"bar": "missed, with an error in an additive's effect of 1.01 percentage points in alloys with Fe or Co, the only ones that missed, against a bar of 1 and 1.7 for predicting no change", "least_change_taken_as_resolved": "2.2 percentage points"}, "heat of reaction": {"bar": "missed, with an error in a change of 11 kJ for each mole of atoms, against a bar of 8 and 27 for predicting no change", "least_change_taken_as_resolved": "11.1 kJ/mol of atoms"}}}, "warnings": "The compound is in the lowest of the ordered structures that were tried, which isn't always the one that is known, and it may form only when hot or under pressure. Most measured compounds of Cu, Ni, Fe and Co give out more heat than is calculated, so a positive heat needn't mean that one doesn't form. The rivals are the elements and a list of binary compounds, calculated in the same way, with no solid solutions or ternary compounds. Phonons aren't tested.", "volume_change_on_forming_from_the_solid_elements_percent": -3.79, "heat_of_formation_kJ_per_mole_of_atoms": 2.57, "energy_above_its_rivals_kJ_per_mole_of_atoms": 11.29, "rivals_lowest_mixture_by_shares_of_the_atoms": {"Sn": 0.034, "In": 0.075, "Cu5Zn8": 0.609, "CuSn": 0.281}, "largest_move_of_an_atom_on_relaxing_angstrom": 1.59, "largest_strain_of_the_cells_shape_percent": 9.3, "passes_the_test_of_stability": false, "test_of_stability": "On relaxing, no atom moves by over 0.6 Å and the cell's shape strains by at most 12%. The crystal also lies at most 5 kJ for each mole of atoms above its rivals, or, if the compound without additives already lies above its own rivals, at most 5 kJ more than that.", "volume_cubic_angstrom_per_atom": 15.87, "density_g_per_cm3": 8.134, "structure_before_relaxing": {"cell_angstrom": [[5.7218, 0.0, 0.0], [0.0, 4.4914, 0.0], [-2.8609, 0.0, 24.7686]], "symbols": ["Cu", "Cu", "Zn", "Zn", "Zn", "Zn", "Cu", "Zn", "Zn", "Zn", "Cu", "Cu", "Zn", "Zn", "Cu", "Cu", "Cu", "Cu", "Zn", "Cu", "Zn", "Cu", "Zn", "Zn", "Zn", "Cu", "Cu", "Cu", "Zn", "Cu", "Sn", "Sn", "In", "In", "Sn", "Sn", "Sn", "Sn", "Sn", "In"], "fractional_positions": [[0.9691, 0.5, 0.9382], [0.0309, 0.0, 0.0618], [0.8696, 0.5, 0.7392], [0.1304, 0.0, 0.2608], [0.7692, 0.5, 0.5384], [0.2308, 0.0, 0.4616], [0.6692, 0.5, 0.3384], [0.3308, 0.0, 0.6616], [0.5686, 0.5, 0.1372], [0.4314, 0.0, 0.8628], [0.7775, 0.5, 0.032], [0.2225, 0.0, 0.968], [0.7455, 0.0, 0.968], [0.2545, 0.5, 0.032], [0.1693, 0.5, 0.8318], [0.8307, 0.0, 0.1682], [0.3375, 0.0, 0.1682], [0.6625, 0.5, 0.8318], [0.0683, 0.5, 0.6314], [0.9317, 0.0, 0.3686], [0.4369, 0.0, 0.3686], [0.5631, 0.5, 0.6314], [0.968, 0.5, 0.432], [0.032, 0.0, 0.568], [0.536, 0.0, 0.568], [0.464, 0.5, 0.432], [0.8673, 0.5, 0.2324], [0.1327, 0.0, 0.7676], [0.6349, 0.0, 0.7676], [0.3651, 0.5, 0.2324], [0.4662, 0.5, 0.9324], [0.5338, 0.0, 0.0676], [0.3662, 0.5, 0.7324], [0.6338, 0.0, 0.2676], [0.2661, 0.5, 0.5322], [0.7339, 0.0, 0.4678], [0.1663, 0.5, 0.3326], [0.8337, 0.0, 0.6674], [0.0668, 0.5, 0.1336], [0.9332, 0.0, 0.8664]]}, "structure_after_relaxing": {"cell_angstrom": [[5.6093, 0.0, -0.1688], [0.0, 4.222, 0.0], [-3.606, 0.0, 26.9128]], "symbols": ["Cu", "Cu", "Zn", "Zn", "Zn", "Zn", "Cu", "Zn", "Zn", "Zn", "Cu", "Cu", "Zn", "Zn", "Cu", "Cu", "Cu", "Cu", "Zn", "Cu", "Zn", "Cu", "Zn", "Zn", "Zn", "Cu", "Cu", "Cu", "Zn", "Cu", "Sn", "Sn", "In", "In", "Sn", "Sn", "Sn", "Sn", "Sn", "In"], "fractional_positions": [[0.9327, 0.5, 0.94657], [0.04069, 0.0, 0.06538], [0.79124, 0.5, 0.76005], [0.16613, 0.0, 0.24166], [0.7071, 0.5, 0.59352], [0.29143, 0.0, 0.42817], [0.7332, 0.5, 0.32143], [0.24965, 0.0, 0.66079], [0.59447, 0.5, 0.14835], [0.36876, 0.0, 0.85961], [0.77048, 0.5, 0.03478], [0.20765, 0.0, 0.97538], [0.75663, 0.0, 0.98065], [0.21756, 0.5, 0.02921], [0.11165, 0.5, 0.84192], [0.84576, 0.0, 0.16408], [0.36422, 0.0, 0.1624], [0.61536, 0.5, 0.8465], [0.17682, 0.5, 0.59506], [1.01101, 0.0, 0.34484], [0.58205, 0.0, 0.36054], [0.50407, 0.5, 0.66966], [1.00319, 0.5, 0.406], [-0.07966, 0.0, 0.56984], [0.43159, 0.0, 0.57383], [0.56002, 0.5, 0.41243], [0.91402, 0.5, 0.22449], [0.04623, 0.0, 0.78358], [0.58592, 0.0, 0.78662], [0.39558, 0.5, 0.22475], [0.43005, 0.5, 0.93649], [0.53931, 0.0, 0.07031], [0.27559, 0.5, 0.7473], [0.67874, 0.0, 0.25591], [0.35605, 0.5, 0.49751], [0.81346, 0.0, 0.46644], [0.24014, 0.5, 0.31593], [0.79399, 0.0, 0.6849], [0.07812, 0.5, 0.13136], [0.89902, 0.0, 0.88175]]}, "additives_sites": "One ordered arrangement, the lowest that the learned potential PET-MAD found on relaxing candidates. It also gave the starting volume.", "run_times": ["search of arrangements with the learned potential PET-MAD (40 atoms): 840 s on 16 vCPUs (Intel Xeon).", "r²SCAN relaxation of the cell (40 atoms): 4,987 s on 16 vCPUs (Intel Xeon).", "r²SCAN relaxation of the cell (40 atoms): 4,822 s on 60 vCPUs (AMD EPYC).", "r²SCAN bands in the DFT code (40 atoms): 137 s on 60 vCPUs (AMD EPYC)."]}